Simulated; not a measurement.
{"formula": "ScTi2Pt9", "space_group": "P4/mmm", "property": "plasma frequency and Fermi velocity", "method": {"name": "r²SCAN", "program": "The DFT code and BoltzTraP2 26.3.1", "known_error": "In our tests on 28 metals, its plasma frequencies missed the measured ones by 13% in the median and were mostly too high, most of all in the magnets Fe and FeSn, at 1.7 and 2.6 times the measured."}, "notes": ["BoltzTraP2 interpolated the bands from 300 irreducible k-points. The sums over the Fermi surface are at 300 K, without spin–orbit coupling. The plasma frequency is Drude's, unscreened. All electrons are taken to have one mean free path λ, which isn't calculated. Correlations that make electrons heavier are left out."], "values": {"plasma_frequency_eV": 2.91, "rms_fermi_velocity_1e5_m_per_s": 3.93, "resistivity_times_mean_free_path_1e-16_ohm_m2": 25.8, "lowest_plasma_frequency_eV": 2.65, "highest_plasma_frequency_eV": 3.03, "resistivity_times_mean_free_path_along_best_axis_1e-16_ohm_m2": 24.3, "resistivity_times_mean_free_path_along_worst_axis_1e-16_ohm_m2": 29.5}, "structure": {"cell": {"a": 3.939, "c": 11.818}, "sites": [["Sc", "1a", 0, 0, 0], ["Ti", "2g", 0, 0, 0.3324], ["Pt", "1c", 0.5, 0.5, 0], ["Pt", "2e", 0, 0.5, 0.5], ["Pt", "2h", 0.5, 0.5, 0.3363], ["Pt", "4i", 0, 0.5, 0.1731]], "relaxed_in": "r²SCAN", "starting_structure": "a calculated one from the Alexandria database"}, "ground_state": {"method": "r²SCAN", "program": "dft", "energy_above_hull_meV_per_atom": 0, "magnetic_order": "none"}, "notes_on_the_results": {"notes": ["The plasma frequency is 3.03 eV in the ab plane and 2.65 along c, with a root mean square of 2.91. On their own k-mesh, these sums have 0.32 states per eV and atom at the Fermi level.", "The resistivity times λ is 24.3 × 10⁻¹⁶ Ω m² in the ab plane and 29.5 along c, with a harmonic mean of 25.8."]}, "run_times": {"this_property": ["r²SCAN single point with band energies (12 atoms, 256 k-points, bands at 56 k-points): 23 s on 4 vCPUs (AMD EPYC).", "r²SCAN single point with band energies, 4 runs (12 atoms, 256 k-points): from 12 s (bands at 126 k-points) to 23 s (bands at 320 k-points) on 16 vCPUs (AMD EPYC), summing to 72 s.", "BoltzTraP2, band interpolation and Boltzmann transport, 3 runs (12 atoms, 9 bands): from 4 s (56 irreducible k-points) to 7 s (300 irreducible k-points) on 4 vCPUs (AMD EPYC), summing to 17 s.", "Together these used 22 vCPU-minutes."]}}